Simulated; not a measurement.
{"step": "Ni(iPr-dad)2* → Ni(iPr-dad)* + iPr-dad*", "covered_by": "iPr-dad*, 1 in the cell, or 0.6 a nm²", "abbreviations": {"iPr-dad": "1,4-diisopropyl-1,4-diazabutadiene, C8H16N2"}, "face": "NiAl(110)", "about": "Part of a network of reactions for the thermal atomic layer deposition of NiAl on itself. The slab was cut from the crystal at rev-vdW-DF2's lattice (a = 2.881 Å), and is 6.2 Å thick, with its lowest 50% of atoms held and Al and Ni outermost. In rev-vdW-DF2 it had the lowest surface energy of 8 endings of 5 low-index faces that aren't polar, each in its smallest cell, at chemical potentials midway between those of the film's equilibria with its two neighbouring solids. In rev-vdW-DF2's tests of this slab with Cl, CO and an adatom, a finer k-mesh than the energies' moved an energy of adsorption by up to 0.02 eV (1.2%), a wider cell (where the site was the same) by 0.01 eV (1.1%), and more held layers by 0.04 eV (2.9%), where the percentages are of those energies' mean size.", "method": "Plane-wave PAW DFT in our DFT code. rev-vdW-DF2 made the structures and vibrations, from starts that learned potentials proposed, and r²SCAN+rVV10, optB88-vdW and RPBE are single points on those structures. optB88-vdW is close kin to rev-vdW-DF2, so their agreement shows little. RPBE has no dispersion, so it binds large fragments too weakly, to the slab and to each other. A star marks what is adsorbed. Energies are electronic, with no zero-point energy unless they say so. PET-MAD ran with D3 dispersion. The slab is Al56Ni56, with its lowest 56 atoms held, in a cell of 1.64 nm² by 27.5 Å, with a dipole correction. Its k-mesh is 2×2 shifted for structures and 3×3 for energies, which are extrapolated from a Gaussian smearing of 0.2 eV. Each energy had a search for lower electronic states. rev-vdW-DF2's also tested for a magnet, and the other methods have spin only where it found one. In a bond or a structure the slab's atoms are marked (s) and the layer's (l), and z is from the slab's highest atom under the layer alone. Atoms count as bonded within 1.22 times the sum of their covalent radii plus 0.1 Å, and hollows of different stacking aren't told apart. Wavenumbers are with the slab held still, so by the reduced mass the stretch of a bond to one of its atoms is too low, by up to about half where that atom is much the lighter. The layer is held still too, so the stretch of a heavy atom's bond to one of its light atoms can be several times too low. The layer's copies are spectators, and whatever the equation names is added to them. Every structure has that same count, which stay whole on the slab but are arranged anew, and its energy is taken against the layer alone, as its own search arranged it, which needn't be the lowest way. What is added can squeeze the spectators into the rest of a small cell, which can cost more than on a wide face at this coverage. Only a metal atom that is added, bare or in a complex, may bond to spectators, and not if one of its ligands is their like. Any other bond to one counts as another species, and so as another step. Whether such a layer would form, or last at a process's temperature, isn't tested here. Each reactant and product is at its lowest found, in a cell of its own with the whole layer. But Ni(iPr-dad)2* was sought by landing the free molecule, so a lower form may lie behind a barrier. A path may pass through such a form, and the values still count from the given one.", "the_layer_alone_in_rev-vdW-DF2": {"copies_by_their_bonds": {"C to 1 Ni; N to 1 Al; N to 1 Al and 1 Ni": 1}}, "search": "The learned potential PET-MAD began 64 scans, tried tops in 144 further arrangements of the spectators, and refined the lowest. DFT tried 1 of its lowest paths, and a lower one may exist. Moves between sites, of the spectators too, are taken to be faster than the step.", "known_errors": ["Against 15 barriers of small molecules on Ru, Rh, Ir and NiAl, derived from measurements (three are those of functionals that match molecular beams, one of them RPBE), the mean absolute error was 0.41 eV (46% of the mean size) in rev-vdW-DF2, 0.50 (55%) in r²SCAN+rVV10, 0.35 (39%) in optB88-vdW and 0.16 (18%) in RPBE. On average rev-vdW-DF2 put the 7 from the gas 0.56 eV (77%) too low, the 5 splittings on the surface 0.29 eV (31%) too low and the 3 recombinations 0.28 eV (22%) too high. In rev-vdW-DF2, 29 differences between them of over 0.2 eV (0.87 on average) were 58% off, and 86% had the right sign. So rev-vdW-DF2 missed our pass mark (0.2 eV and 25%, with differences under 50% off and 85% right in sign). RPBE met it. Trends between faces are barely tested. No measured case had a halogen, a precursor or a large ligand, or was on Mo or a silicide.", "In all 26 whole reactions that were checked against tabulated enthalpies (of metal halides, carbonyls and RuO₄), all four methods put the way from the gaseous precursor to the film too far uphill, by a mean 1.6 to 1.9 eV a molecule (47% to 57% of the mean size). Their spread doesn't show this error, and how it's shared among the steps is unknown.", "That check is of clean faces. Among spectators only two values were checked, water's binding among O on Ru and CO's barrier to burning among O on Rh (with 0.44 of a layer, against the measured 0.5), and the mean absolute error was 0.18 eV (20% of the mean size) in rev-vdW-DF2, 0.33 (37%) in r²SCAN+rVV10, 0.18 (21%) in optB88-vdW and 0.27 (30%) in RPBE. These are too few for a pass.", "A lower arrangement may exist. A fragment that is no step's reactant has seldom had such a start.", "Of 161 random states and tops on covered faces, a search twice as long from another seed found one lower by over 0.1 eV for 29 (18%), by 1.12 eV at most, and only a higher one for 25. It found one for 1 of the 2 that had none.", "In 14 random cases with no spin in the narrower cells, VASP's r²SCAN+rVV10 gave the saddles' heights over their two ends within 0.008 eV of this program's on average (1.0% of their mean size), and 0.04 eV at worst."], "outcome": "On the lowest proposed path DFT couldn't converge this step's saddle, so the barrier is only an estimate, which may be too high or too low. The top is no stationary point: DFT relaxed it with its reacting coordinates held where PET-MAD's path was highest, and with springs on any other bond within the adsorbate that was about to part. Its distances from the slab were held too, as a first relaxation slid away from that point or was otherwise unsound. ", "in_rev-vdW-DF2": {"apart": {"Ni(iPr-dad)2*": "no bond to the slab"}, "at_the_top": {"bonds_to_the_slab_Å": {"C15–Ni(s)": [2.08], "N17–Al(s)": [1.95]}, "own_bonds_Å": {"C2–C6": 1.52, "C6–C8": 1.53, "Ni1–N12": 1.85, "C6–N12": 1.47, "N12–C13": 1.31, "C13–C15": 1.43, "C15–N17": 1.46, "N17–C18": 1.51, "C18–C20": 1.53, "C18–C24": 1.52, "C28–C32": 1.53, "C32–C34": 1.53, "Ni1–N38": 1.94, "C32–N38": 1.47, "N38–C39": 1.32, "C39–C41": 1.41, "Ni1–N43": 1.9, "C41–N43": 1.33, "N43–C44": 1.47, "C44–C46": 1.53, "C44–C50": 1.53}, "bader_charge_e": -0.67, "bader_charges_e": {"Ni1": 0.83, "C2": 0.01, "C6": 0.33, "C8": 0.01, "N12": -1.13, "C13": 0.53, "C15": 0.14, "N17": -1.24, "C18": 0.31, "C20": -0.01, "C24": 0.01, "C28": 0.02, "C32": 0.35, "C34": 0.02, "N38": -1.06, "C39": 0.51, "C41": 0.5, "N43": -1.06, "C44": 0.32, "C46": 0.01, "C50": -0.0}, "work_function_eV": {"the_layer_alone": 4.12, "with_it": 3.25}, "moment_of_the_cell_μB": 0.9, "to_the_nearest_spectators_Å": ["H11–H(l) 1.98"]}}, "notes": ["Ni(iPr-dad)2* is bound differently on the clean face (Ni to 2 Al and 1 Ni; N to 1 Al (×2); C to 1 Ni), so the two faces' values are of unlike states.", "On the clean face, the reactants are still whole on both sides of the saddle, so it only changes how they're bound.", "The two faces' tops are bound in unlike ways, so their difference includes a change of path.", "In RPBE the reactant lies above the free molecule at this structure, so barriers and rates from that state mean little there."], "doubts": ["The barrier to getting through the layer from the gas has no estimate here, and may be what limits this step."], "run_times": ["a search for a fragment's layers with the learned potential PET-MAD (268 atoms): 5,467 s on 16 vCPUs (AMD EPYC).", "anneals by molecular dynamics, and relaxations with a learned potential, and not DFT (138 atoms): 90 s on one shared H100.", "relaxations with a learned potential, and not DFT (138 atoms): 2 s on one shared H100.", "rev-vdW-DF2 relaxation of a slab in our DFT code, 5 runs (138 atoms): 344 to 746 s each on 16 vCPUs (AMD EPYC).", "rev-vdW-DF2 single point on a slab in our DFT code, with a search for lower electronic states, 2 runs (138 atoms): 65 to 574 s each on 16 vCPUs (AMD EPYC, Intel Xeon).", "a search for a fragment's poses with the learned potential PET-MAD (165 atoms): 1,870 s on 16 vCPUs (AMD EPYC).", "a search for a step's saddles with the learned potential PET-MAD, 2 runs (165 to 191 atoms): 8,336 to 10,617 s each on 16 vCPUs (AMD EPYC).", "a search for a fragment's poses among spectators with the learned potential PET-MAD (191 atoms): 1,031 s on 16 vCPUs (Intel Xeon).", "rev-vdW-DF2 search for a saddle and its ends in our DFT code, with the learned potential PET-MAD choosing the steps (191 atoms): 12,075 s on 16 vCPUs (AMD EPYC).", "r²SCAN+rVV10 single point on a slab in our DFT code, with a search for lower electronic states (138 atoms): 441 s on 16 vCPUs (AMD EPYC).", "optB88-vdW single point on a slab in our DFT code, with a search for lower electronic states (138 atoms): 131 s on 16 vCPUs (AMD EPYC).", "RPBE single point on a slab in our DFT code, with a search for lower electronic states (138 atoms): 100 s on 16 vCPUs (AMD EPYC).", "rev-vdW-DF2 relaxation of a held top in our DFT code, with the learned potential PET-MAD choosing the steps (191 atoms): 395 s on 16 vCPUs (AMD EPYC).", "rev-vdW-DF2 single point on a slab in our DFT code, with a search for lower electronic states (191 atoms): 394 s on 32 vCPUs (AMD EPYC).", "r²SCAN+rVV10 single point on a slab in our DFT code, with a search for lower electronic states (191 atoms): 701 s on 32 vCPUs (AMD EPYC).", "optB88-vdW single point on a slab in our DFT code, with a search for lower electronic states (191 atoms): 245 s on 32 vCPUs (AMD EPYC).", "RPBE single point on a slab in our DFT code, with a search for lower electronic states (191 atoms): 274 s on 32 vCPUs (AMD EPYC).", "rev-vdW-DF2 force constants of an adsorbate by finite differences in our DFT code, 9 runs (191 atoms): 1,711 to 6,717 s each on 16 vCPUs (AMD EPYC, Intel Xeon)."]}